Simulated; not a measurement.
{"step": "SiH2I2* → SiHI2* + H*", "covered_by": "PF3*, 2 in the cell, or 1.8 a nm²", "face": "CoSi₂(111)", "about": "Part of a network of reactions for the thermal atomic layer deposition of CoSi2 on itself. The slab was cut from the crystal at rev-vdW-DF2's lattice (a = 5.349 Å), and is 10.7 Å thick, with its lowest 50% of atoms held and Si outermost. In rev-vdW-DF2 it had the lowest surface energy of 18 endings of 9 low-index faces that aren't polar, each in its smallest cell, at chemical potentials midway between those of the film's equilibria with its two neighbouring solids. In rev-vdW-DF2's tests of this slab with Cl, CO and an adatom, a finer k-mesh than the energies' moved an energy of adsorption by up to 0.02 eV (1.6%), a wider cell (where the site was the same) by 0.01 eV (1.2%), and more held layers by 0.09 eV (7.5%), where the percentages are of those energies' mean size.", "method": "Plane-wave PAW DFT in our DFT code. rev-vdW-DF2 made the structures and vibrations, from starts that learned potentials proposed, and r²SCAN+rVV10, optB88-vdW and RPBE are single points on those structures. optB88-vdW is close kin to rev-vdW-DF2, so their agreement shows little. RPBE has no dispersion, so it binds large fragments too weakly, to the slab and to each other. A star marks what is adsorbed. Energies are electronic, with no zero-point energy unless they say so. PET-MAD ran with D3 dispersion. The slab is Co36Si72, with its lowest 54 atoms held, in a cell of 1.12 nm² by 30 Å, with a dipole correction. Its k-mesh is 2×2 shifted for structures and 3×3 shifted for energies, which are extrapolated from a Gaussian smearing of 0.2 eV. Each energy had a search for lower electronic states. rev-vdW-DF2's also tested for a magnet, and the other methods have spin only where it found one. In a bond or a structure the slab's atoms are marked (s) and the layer's (l), and z is from the slab's highest atom under the layer alone. Atoms count as bonded within 1.22 times the sum of their covalent radii plus 0.1 Å, and hollows of different stacking aren't told apart. Wavenumbers are with the slab held still, so by the reduced mass the stretch of a bond to one of its atoms is too low, by up to about half where that atom is much the lighter. The layer is held still too, so the stretch of a heavy atom's bond to one of its light atoms can be several times too low. The layer's copies are spectators, and whatever the equation names is added to them. Every structure has that same count, which stay whole on the slab but are arranged anew, and its energy is taken against the layer alone, as its own search arranged it, which needn't be the lowest way. What is added can squeeze the spectators into the rest of a small cell, which can cost more than on a wide face at this coverage. Only a metal atom that is added, bare or in a complex, may bond to spectators, and not if one of its ligands is their like. Any other bond to one counts as another species, and so as another step. Whether such a layer would form, or last at a process's temperature, isn't tested here. Each reactant and product is at its lowest found, in a cell of its own with the whole layer. But SiH2I2* was sought by landing the free molecule, so a lower form may lie behind a barrier. A path may pass through such a form, and the values still count from the given one.", "the_layer_alone_in_rev-vdW-DF2": {"copies_by_their_bonds": {"P to 1 Co": 2}}, "search": "The learned potential PET-MAD began 18 scans and 40 guesses with the bonds half made, tried tops in 64 further arrangements of the spectators, and refined the lowest. DFT tried 2 of its lowest paths, and a lower one may exist. Moves between sites, of the spectators too, are taken to be faster than the step.", "known_errors": ["Against 15 barriers of small molecules on Ru, Rh, Ir and NiAl, derived from measurements (three are those of functionals that match molecular beams, one of them RPBE), the mean absolute error was 0.41 eV (46% of the mean size) in rev-vdW-DF2, 0.50 (55%) in r²SCAN+rVV10, 0.35 (39%) in optB88-vdW and 0.16 (18%) in RPBE. On average rev-vdW-DF2 put the 7 from the gas 0.56 eV (77%) too low, the 5 splittings on the surface 0.29 eV (31%) too low and the 3 recombinations 0.28 eV (22%) too high. In rev-vdW-DF2, 29 differences between them of over 0.2 eV (0.87 on average) were 58% off, and 86% had the right sign. So rev-vdW-DF2 missed our pass mark (0.2 eV and 25%, with differences under 50% off and 85% right in sign). RPBE met it. Trends between faces are barely tested. No measured case had a halogen, a precursor or a large ligand, or was on Mo or a silicide.", "That check is of clean faces. Among spectators only two values were checked, water's binding among O on Ru and CO's barrier to burning among O on Rh (with 0.44 of a layer, against the measured 0.5), and the mean absolute error was 0.18 eV (20% of the mean size) in rev-vdW-DF2, 0.33 (37%) in r²SCAN+rVV10, 0.18 (21%) in optB88-vdW and 0.27 (30%) in RPBE. These are too few for a pass.", "A lower arrangement may exist. A fragment that is no step's reactant has seldom had such a start.", "Of 161 random states and tops on covered faces, a search twice as long from another seed found one lower by over 0.1 eV for 29 (18%), by 1.12 eV at most, and only a higher one for 25. It found one for 1 of the 2 that had none.", "In 14 random cases with no spin in the narrower cells, VASP's r²SCAN+rVV10 gave the saddles' heights over their two ends within 0.008 eV of this program's on average (1.0% of their mean size), and 0.04 eV at worst."], "outcome": "The top is a saddle that was converged on DFT's forces, with a negative curvature along its mode. DFT relaxations from its two sides gave the structures before and after it. Those could stop at 0.05 eV/Å, so either may be a shelf and no true minimum.", "top_above_the_reactants_eV": {"covered": {"rev-vdW-DF2": 0.52, "r²SCAN+rVV10": 0.46, "optB88-vdW": 0.61, "RPBE": 0.63, "range": "0.17 eV, 31% of their mean size (0.15 eV without RPBE)"}, "clean": {"rev-vdW-DF2": 0.33, "r²SCAN+rVV10": 0.27, "optB88-vdW": 0.37, "RPBE": 0.25}}, "top_above_the_free_molecule_eV": {"covered": {"rev-vdW-DF2": -0.14, "r²SCAN+rVV10": -0.19, "optB88-vdW": -0.19, "RPBE": 0.88, "range": "1.07 eV, 306% of their mean size (0.05 eV without RPBE)", "signs": "differ, but only by RPBE's"}, "clean": {"rev-vdW-DF2": -0.2, "r²SCAN+rVV10": -0.27, "optB88-vdW": -0.26, "RPBE": 0.49}}, "top_above_the_products_eV": {"covered": {"rev-vdW-DF2": 1.5, "r²SCAN+rVV10": 1.78, "optB88-vdW": 1.4, "RPBE": 1.38, "range": "0.40 eV, 26% of their mean size (0.38 eV without RPBE)"}, "clean": {"rev-vdW-DF2": 1.51, "r²SCAN+rVV10": 1.68, "optB88-vdW": 1.37, "RPBE": 1.18}}, "reaction_energy_eV": {"covered": {"rev-vdW-DF2": -0.99, "r²SCAN+rVV10": -1.32, "optB88-vdW": -0.79, "RPBE": -0.75, "range": "0.57 eV, 59% of their mean size (0.53 eV without RPBE)", "signs": "agree"}, "clean": {"rev-vdW-DF2": -1.18, "r²SCAN+rVV10": -1.42, "optB88-vdW": -1.0, "RPBE": -0.93}}, "rise_of_the_top_from_the_clean_face_eV": {"rev-vdW-DF2": 0.06, "r²SCAN+rVV10": 0.08, "optB88-vdW": 0.07, "RPBE": 0.39, "range": "0.33 eV, 220% of their mean size (0.02 eV without RPBE)", "signs": "agree"}, "rates": {"about": "By transition-state theory, at kT/h over the highest in free energy of the top and the two sides, with no tunnelling, diffusion or count of equivalent paths. Where two fragments meet, a constant is per site, and is to be multiplied by both coverages. The adsorbate's atoms vibrate harmonically on a rigid slab, with imaginary modes and those under 50 cm⁻¹ raised to that, which understates the entropy of what is loosely bound. They leave out the layer's own vibrations and the entropy of its arrangements.", "°C": [200, 300, 400], "forward": {"rev-vdW-DF2_zero_point_change_to_the_top_eV": -0.09, "rev-vdW-DF2_prefactor_over_the_top_at_300_°C_per_s": "2.7e+12", "log10_rate_constant_per_s": {"rev-vdW-DF2": [7.9, 8.7, 9.3], "r²SCAN+rVV10": [8.5, 9.2, 9.7], "optB88-vdW": [6.9, 7.9, 8.6], "RPBE": [6.7, 7.8, 8.5], "range": [1.8, 1.4, 1.2], "range_without_RPBE": [1.6, 1.3, 1.1]}}, "backward": {"rev-vdW-DF2_zero_point_change_to_the_top_eV": -0.06, "rev-vdW-DF2_prefactor_over_the_top_at_300_°C_per_s": "1.1e+13", "log10_rate_constant_per_s": {"rev-vdW-DF2": [-2.4, 0.4, 2.3], "r²SCAN+rVV10": [-5.3, -2.1, 0.2], "optB88-vdW": [-1.2, 1.3, 3.1], "RPBE": [-1.1, 1.5, 3.2], "range": [4.2, 3.6, 3.0], "range_without_RPBE": [4.1, 3.4, 2.9]}}, "from_the_gas": {"about": "Of an ideal gas that is trapped at every collision, and then either leaves or takes this step, on 15 sites a nm². It assumes a free way to where the path begins, which may be a ready hole in the layer, so the real chance may be orders of magnitude lower.", "collisions_per_site_and_s_at_10_Pa": [4800.0, 4400.0, 4000.0], "log10_chance_per_collision_if_the_way_in_is_free": {"rev-vdW-DF2": [-2.5, -2.7, -2.8], "r²SCAN+rVV10": [-2.0, -2.3, -2.5], "optB88-vdW": [-2.0, -2.3, -2.4], "RPBE": [-13.4, -11.7, -10.5], "range": [11.4, 9.4, 8.1], "range_without_RPBE": [0.5, 0.4, 0.4]}}}, "in_rev-vdW-DF2": {"apart": {"SiH2I2*": "no bond to the slab", "H*": "H to 1 Co and 1 Si", "SiHI2*": "Si to 1 Co and 2 Si"}, "along_the_path": {"before": {"eV_against_the_top_on_the_structures_mesh": -0.48, "parting_Si2–H3_Å": 1.49, "bonded": "no bond to the slab"}, "top": {"eV_against_the_top_on_the_structures_mesh": 0.0, "parting_Si2–H3_Å": 1.67, "bonded": "Si to 1 Si; H to 1 Si"}, "after": {"eV_against_the_top_on_the_structures_mesh": -1.09, "parting_Si2–H3_Å": 2.93, "bonded": "Si to 1 Si; H to 1 Co and 1 Si"}}, "at_the_top": {"bonds_to_the_slab_Å": {"Si2–Si(s)": [2.89], "H3–Si(s)": [1.78]}, "own_bonds_Å": {"I1–Si2": 2.46, "Si2–H3": 1.67, "Si2–H4": 1.49, "Si2–I5": 2.46}, "bader_charge_e": -0.09, "bader_charges_e": {"I1": -0.43, "Si2": 1.91, "H3": -0.55, "H4": -0.58, "I5": -0.43}, "work_function_eV": {"the_layer_alone": 5.28, "with_it": 4.97}, "wavenumbers_cm-1": "423i 12 18 21 38 53 98 222 370 381 644 664 698 1099 2163", "to_the_nearest_spectators_Å": ["H4–F(l) 2.54", "I5–F(l) 4.04"], "structure_Å": "I1 0.00 0.00 3.42; Si2 0.01 -2.35 2.71; H3 0.46 -2.09 1.11; H4 -1.20 -3.04 3.23; I5 2.02 -3.58 3.42; Si(s) -0.69 -2.76 -0.07; F(l) -3.33 -4.29 2.64; F(l) 2.44 -7.51 2.58"}}, "notes": ["On the clean face, the saddle's mode hardly changes the reacting Si–H distance, so it's mainly another motion, such as a turn, a slide or an approach to the slab.", "In RPBE the reactant lies above the free molecule at this structure, so barriers and rates from that state mean little there."], "doubts": ["The barrier to getting through the layer from the gas has no estimate here, and may be what limits this step.", "Some of these results are doubtful; see the notes after them."], "notes_on_the_results": {"doubts": ["In rev-vdW-DF2 2 of 6 starts of SiHI2* on the clean face didn't stay as they were. The lowest of those became SiHI* + I*, 0.36 eV below the given state, which may be short-lived."]}, "run_times": ["a search for a fragment's layers with the learned potential PET-MAD (144 atoms): 6,274 s on 16 vCPUs (AMD EPYC).", "anneals by molecular dynamics, and relaxations with a learned potential, and not DFT (116 atoms): 152 s on one shared H100.", "relaxations with a learned potential, and not DFT (116 atoms): 1 s on one shared H100.", "rev-vdW-DF2 relaxation of a slab in our DFT code, 3 runs (116 atoms): 50 to 92 s each on 16 vCPUs (AMD EPYC, Intel Xeon).", "rev-vdW-DF2 single point on a slab in our DFT code, with a search for lower electronic states, 4 runs (116 to 121 atoms): 32 to 415 s each on 16 vCPUs (AMD EPYC).", "a search for a fragment's poses with the learned potential PET-MAD (113 atoms): 597 s on 16 vCPUs (AMD EPYC).", "a search for a step's saddles with the learned potential PET-MAD, 2 runs (113 to 121 atoms): 2,567 to 3,523 s each on 16 vCPUs (AMD EPYC).", "a search for a fragment's poses among spectators with the learned potential PET-MAD (121 atoms): 593 s on 16 vCPUs (Intel Xeon).", "rev-vdW-DF2 search for a saddle and its ends in our DFT code, with the learned potential PET-MAD choosing the steps (121 atoms): 1,096 s on 16 vCPUs (Intel Xeon).", "r²SCAN+rVV10 single point on a slab in our DFT code, with a search for lower electronic states, 2 runs (116 to 121 atoms): 163 to 388 s each on 16 vCPUs (AMD EPYC).", "optB88-vdW single point on a slab in our DFT code, with a search for lower electronic states, 2 runs (116 to 121 atoms): 61 to 143 s each on 16 vCPUs (AMD EPYC, Intel Xeon).", "RPBE single point on a slab in our DFT code, with a search for lower electronic states, 2 runs (116 to 121 atoms): 74 to 105 s each on 16 vCPUs (AMD EPYC).", "rev-vdW-DF2 force constants of an adsorbate by finite differences in our DFT code (121 atoms): 608 s on 16 vCPUs (AMD EPYC)."]}